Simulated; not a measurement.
{"series": "Exchange of hydroxide, oxide or water for C₇H₆O₃, to give Ti(IV) with 1 × salicylate, at a net charge of q", "what_changes": "the net charge q, by protons", "about": "These values are gathered from the members' own records, and the series may have further members that aren't given here. A pair of members is compared in the methods that have both. The methods disagree on it if two put it in opposite orders, each by more than any stated margin, and it's otherwise too close to tell if one is within that margin. Signs are counted likewise. A percentage is null where the mean size is within the margin. Agreement between methods doesn't show that they're right.", "quantities": [{"quantity": "log₁₀ K of exchange, with 12 outer waters", "methods_and_checks": ["Single points in def2-TZVPD and SMD water, with any CCSD(T) in a local approximation (DLPNO) and near its basis limit, on B3LYP-D4's structures and vibrations of the lowest forms that a learned potential proposed, at 25 °C. Any CCSD(T) has ωB97M-V's outer waters. All methods share their arrangements, which scatter by about 6 kJ/mol a solute, so small differences between members may be chance. We found too few measured constants of this sort to check it. As a rough guide, this is the check of our binding constants. Against 553 binding constants that were measured, or follow from measured constants, ωB97M-V's values with 12 outer waters were 2.5 powers of ten off on average (50% of their mean size), with a mean error of +1.8.", {"for": ["q = −2"], "about": "The local approximation can err more for a metal's oxo ions than for other species. On seven such reactions it was within 0.04 eV of canonical CCSD(T) for four, and off by 1.0, 2.2 and 2.3 powers of ten for the rest, the last being for HMnO₄'s pKa with no outer waters, which it puts at −2.0 against the canonical −4.3 (about 50% off)."}], "members": [{"member": "q = +2", "note": "[TiO(H₂O)₅]²⁺ + C₇H₆O₃ ⇌ [Ti(C₇H₅O₃)(OH)(H₂O)₃]²⁺ + 2 H₂O. Its record lists a doubt.", "ωB97M-V": 3.9, "PBE0-D3(BJ)": 5.0, "r²SCAN-D4": 6.1}, {"member": "q = 0", "note": "[Ti(OH)₄(H₂O)₂] + C₇H₆O₃ ⇌ [Ti(C₇H₄O₃)(OH)₂(H₂O)₂] + 2 H₂O.", "ωB97M-V": 9.8, "PBE0-D3(BJ)": 10.2, "r²SCAN-D4": 9.0}, {"member": "q = −2", "note": "[TiO(OH)₄]²⁻ + C₇H₆O₃ ⇌ [Ti(C₇H₄O₃)(OH)₄]²⁻ + H₂O.", "ωB97M-V": 11.7, "PBE0-D3(BJ)": 10.7, "r²SCAN-D4": 11.6}]}, {"quantity": "log₁₀ K of exchange, with no outer waters", "methods_and_checks": ["Single points in def2-TZVPD and SMD water, with any CCSD(T) in a local approximation (DLPNO) and near its basis limit, on B3LYP-D4's structures and vibrations of the lowest forms that a learned potential proposed, at 25 °C. Each species' form was chosen by ωB97M-V, allowing for outer waters, and so needn't be its lowest without them, or in another method. We found too few measured constants of this sort to check it. As a rough guide, this is the check of our binding constants. Against 553 binding constants that were measured, or follow from measured constants, ωB97M-V's values with no outer waters were 9.3 powers of ten off on average (185% of their mean size), with a mean error of +9.3.", {"for": ["q = −2"], "about": "The local approximation can err more for a metal's oxo ions than for other species. On seven such reactions it was within 0.04 eV of canonical CCSD(T) for four, and off by 1.0, 2.2 and 2.3 powers of ten for the rest, the last being for HMnO₄'s pKa with no outer waters, which it puts at −2.0 against the canonical −4.3 (about 50% off)."}]}, {"quantity": "the product's shortest bond from the centre to that ligand, in Å", "methods_and_checks": ["B3LYP-D4 in C-PCM water, with no outer waters. Each species' form was chosen by ωB97M-V, allowing for outer waters, and so needn't be its lowest without them, or in another method."], "members": [{"member": "q = +2", "note": "In [Ti(C₇H₅O₃)(OH)(H₂O)₃]²⁺.", "B3LYP-D4": 1.812}, {"member": "q = 0", "note": "In [Ti(C₇H₄O₃)(OH)₂(H₂O)₂].", "B3LYP-D4": 1.91}, {"member": "q = −2", "note": "In [Ti(C₇H₄O₃)(OH)₄]²⁻.", "B3LYP-D4": 1.971}]}]}